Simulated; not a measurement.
{"formula": "Al2S2BrCl", "space_group": "Cm", "property": "effective masses", "method": {"name": "r²SCAN+rVV10 without spin–orbit coupling or phonons, as the bare bands' conductivity masses, averaged over each edge's carriers at 300 K", "program": "The DFT code and BoltzTraP2 26.3.1", "known_error": "In our tests against HSE06 with spin–orbit coupling, r²SCAN's mean masses were 8% off for the electrons of 12 semiconductors and 13% off for the holes of nine, which were mostly too light."}, "notes": ["A carrier's mass is the harmonic mean over directions.", "The distance to the next band is the least at one k-point, among the states within 0.1 eV of the edge.", "Values are capped at 50 mₑ. A heavier mass is only rough, and the interpolation's noise can make it far too light.", "Coordinates of k are in the reciprocal axes of the conventional cell.", "The remaining notes are on the crystal's structure and ground state.", "The gap in r²SCAN+rVV10 is typically 20 to 30% too narrow, by our tests."], "caution": "Some of these results are doubtful; see the notes after them.", "structure": {"cell": {"a": 13.856, "b": 3.674, "c": 6.594, "beta": 117.18}, "sites": [["Al", "2a", 0, 0, 0], ["Al", "2a", 0.3475, 0, 0.0877], ["S", "2a", 0.5355, 0, 0.23], ["S", "2a", 0.8131, 0, 0.8576], ["Br", "2a", 0.0597, 0, 0.7348], ["Cl", "2a", 0.2898, 0, 0.3319]], "relaxed_in": "r²SCAN+rVV10", "starting_structure": "a calculated one from the Open Quantum Materials Database"}, "values": {"electron_mass_mₑ": 0.54, "electron_masses_by_direction_mₑ": {"along b": 0.2, "at 10° from c": 1.9, "at 10° from the normal to the bc plane": 11}, "electron_density_of_states_mass_mₑ": 2.1, "effective_density_of_conduction_states_at_300_K_per_cm3": 7.5e+19, "conduction_bottom_at": "zone-boundary point k = (1, 0, 0)", "distance_to_the_next_conduction_band_eV": 0.6, "hole_mass_mₑ": 1.5, "hole_masses_by_direction_mₑ": {"along b": 0.52, "along c": 8.3, "normal to the bc plane": "over 50"}, "hole_density_of_states_mass_mₑ": 4.4, "effective_density_of_valence_states_at_300_K_per_cm3": 2.3e+20, "valence_top_at": "Γ", "distance_to_the_next_valence_band_eV": 0.2}, "ground_state": {"method": "r²SCAN+rVV10", "program": "dft", "energy_above_hull_meV_per_atom": 20, "magnetic_order": "none"}, "notes_on_the_results": {"notes": ["Holes, whose edge lies at Γ: 0.52 mₑ along b, 8.31 along c and 200 normal to the bc plane, with a harmonic mean of 1.46. Their density-of-states mass, with all bands and valleys, is 4.37 mₑ. At the edge's own wavevector, the next band lies 0.28 eV lower. Among the states within 0.1 eV of the edge, that vertical distance falls to about 0.20 eV.", "HSE06 puts the conduction bottom near k = (0.59, 0, 0.04), so the electrons' masses may differ from these."]}, "run_times": {"this_property": ["r²SCAN+rVV10 single point with band energies, 2 runs (6 atoms, 60 k-points): 4 s (bands at 1 k-point) and 7 s (bands at 112 k-points) on 4 vCPUs (AMD EPYC).", "r²SCAN+rVV10 single point with band energies, 4 runs (6 atoms, 60 k-points): from 6 s (bands at 255 k-points) to 10 s (bands at 257 k-points) on 16 vCPUs (Intel Xeon), summing to 32 s.", "BoltzTraP2, band interpolation and Boltzmann transport (6 atoms, 3 bands, 600 irreducible k-points): 11 s on 4 vCPUs (AMD EPYC).", "Together these used 10 vCPU-minutes."]}}